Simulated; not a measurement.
{"material": "amorphous B₅₈Al₂₀Ti₁₂Si₁₀ oxide", "family": "silicate glasses and oxynitrides", "design": {"base": "B", "second": "Al", "second_percent": 20, "third": "Si", "third_percent": 10, "fourth": "Ti", "fourth_percent": 12, "nitrogen": 0}, "nominal_atomic_percent": {"Al": 7.66, "B": 22.22, "O": 61.69, "Si": 3.83, "Ti": 4.6}, "method": "One cell of this glass, which learned potentials quenched from the melt and DFT then relaxed. One cell's values scatter about the glass's. Springs kept the hot anions from pairing. So fast a quench leaves more disorder than a real glass has, and the composition may really crystallise or unmix. VASP then calculated the cells in r²SCAN+rVV10 at one k-point, without spin. A cell counts as relaxed if no force is over 0.15 eV/Å. A learned potential proposes how the ions follow a strain or a field, and directions in which it slides are pinned. That can leave one cell's modulus a fifth too high. The moduli are Voigt's averages, an upper bound. Neighbours are counted within 1.32 times the cation's usual distance to its three nearest anions, and their means are over the cations. The mean bond length averages each kind of bond's median. The formation energy is from the elements' crystals and molecules, whose runs had their own cutoff and k-meshes, with no correction. The electrons' responses are plain r²SCAN's. The spectrum is of independent electrons on a finer mesh, with the empty bands raised by HSE06's shift. Tauc's line is fitted where α is 30,000 to 200,000 per cm, and no gap is given where it ends well below the cells' lowest transitions. The index is at 633 nm, from ε∞ in a finite field, with that spectrum's dispersion.", "check_against_measurements": {"summary": "Against measurements on dense films and bulk glasses of oxides and oxynitrides, this method's mean error, and its root-mean-square error in a change, were: density 1% low and 5% (45 cases); Young's modulus 18% low and 21% (29 cases); index 1% high and 3% (34 cases); dielectric constant κ 3% low and 37% (76 cases); Tauc gap 13% low and 23% (31 cases, and 1 with no value). Over amorphous materials of all sorts, they were 1% high and 2% for 50 bond lengths, and 1% high and 13% for 53 coordination numbers. No formation energy or thermal conductivity was compared.", "properties": {"density": {"bar": "met", "least_change_taken_as_resolved": "12%"}, "Young's modulus": {"bar": "missed, with an error in a change of 21% (23% among films), against a bar of 11% and 64% for predicting no change", "least_change_taken_as_resolved": "26%"}, "refractive index": {"bar": "missed, with an error in a change of 4.1% among films, against a bar of 3.5% and 19% for predicting no change", "least_change_taken_as_resolved": "7%"}, "dielectric constant κ": {"bar": "missed, with an error in a change of 37% (45% among films), against a bar of 15% and 90% for predicting no change", "least_change_taken_as_resolved": "57%"}, "Tauc gap": {"bar": "missed, with an error in a change of 23%, against a bar of 9% and 39% for predicting no change", "least_change_taken_as_resolved": "26%"}, "mean bond length": {"bar": "missed, with an error in a change of 2.7% among films, against a bar of 2% and 22% for predicting no change", "least_change_taken_as_resolved": "4%"}, "mean coordination number": {"bar": "missed, with an error in a change of 13% (15% among films), against a bar of 10% and 69% for predicting no change", "least_change_taken_as_resolved": "17%"}}}, "atoms_in_the_cell": {"Al": 8, "B": 22, "O": 63, "Si": 4, "Ti": 5}, "density_g_per_cm3": 2.356, "youngs_modulus_gpa": 59.365, "mean_coordination": 3.744, "mean_bond_length_angstrom": 1.591, "formation_energy_ev_per_atom": -2.788, "static_dielectric_constant": 5.576, "refractive_index": 1.605, "tauc_gap_ev": 4.667, "bulk_modulus_gpa": 34.785, "shear_modulus_gpa": 24.419, "electronic_dielectric_constant": 2.525, "hse06_gap_between_levels_at_gamma_ev": 4.401, "failures": [], "structure_from_the_learned_potential": {"cubic_cell_side_angstrom": 10.901, "positions_angstrom": {"Al": [[3.206, 0.005, 4.483], [1.113, 4.315, 0.656], [5.592, 0.591, 8.241], [9.444, 3.086, 6.462], [5.136, 3.95, 9.093], [1.478, 8.998, 5.328], [9.671, 6.54, 0.364], [6.452, 0.143, 3.164]], "B": [[0.448, 10.045, 7.022], [1.952, 8.586, 8.438], [1.384, 6.725, 9.985], [0.416, 8.965, 10.75], [6.095, 6.838, 3.37], [7.299, 7.534, 7.137], [10.633, 6.47, 3.026], [4.308, 5.431, 4.394], [2.58, 4.069, 3.222], [6.906, 7.539, 0.201], [7.172, 2.994, 8.504], [7.479, 9.978, 7.008], [3.584, 9.956, 7.075], [8.382, 9.484, 4.773], [0.12, 1.651, 10.737], [4.394, 0.454, 1.978], [6.881, 5.216, 1.001], [1.914, 6.795, 3.854], [0.831, 10.721, 9.255], [9.273, 4.33, 1.656], [3.924, 7.534, 2.608], [3.836, 4.647, 6.782]], "O": [[10.048, 9.551, 10.437], [9.034, 2.306, 4.99], [5.932, 2.377, 8.401], [8.45, 9.916, 6.03], [5.753, 10.707, 1.494], [9.399, 8.789, 4.158], [1.464, 7.332, 4.962], [1.002, 0.779, 10.155], [7.628, 7.156, 5.878], [9.503, 5.695, 9.657], [0.932, 9.418, 1.11], [8.772, 10.129, 1.807], [4.287, 3.725, 10.559], [6.117, 4.288, 1.585], [3.946, 4.35, 3.465], [2.448, 1.439, 4.992], [4.654, 0.167, 3.478], [3.326, 6.731, 3.583], [6.975, 4.163, 9.275], [3.021, 3.554, 6.864], [6.099, 8.594, 10.833], [7.446, 6.962, 3.239], [7.662, 10.744, 10.502], [7.124, 0.235, 7.529], [3.206, 9.2, 8.124], [9.981, 7.284, 2.108], [2.026, 7.267, 8.934], [0.326, 7.477, 10.646], [9.138, 3.257, 2.431], [1.336, 9.442, 9.593], [7.429, 6.632, 8.162], [6.914, 8.798, 7.461], [7.282, 9.678, 3.905], [1.668, 5.523, 10.482], [5.278, 7.629, 2.592], [9.936, 5.883, 4.024], [1.104, 6.364, 2.855], [5.597, 5.928, 4.223], [3.803, 5.428, 5.65], [0.344, 10.288, 5.717], [2.41, 3.922, 1.847], [0.239, 2.896, 6.643], [1.025, 8.777, 7.277], [9.786, 1.198, 0.261], [10.454, 4.958, 1.285], [8.388, 2.907, 7.94], [2.056, 9.785, 3.569], [3.214, 10.81, 1.485], [0.28, 0.048, 8.033], [7.155, 1.686, 3.27], [9.008, 4.898, 6.531], [6.347, 6.274, 0.306], [8.233, 7.711, 0.52], [3.159, 8.213, 1.748], [8.272, 5.142, 1.102], [5.189, 0.017, 9.814], [4.375, 0.144, 7.108], [4.677, 4.941, 7.794], [1.655, 3.973, 4.166], [0.5, 2.897, 10.897], [7.578, 4.243, 4.243], [4.501, 1.861, 1.763], [3.127, 9.653, 5.768]], "Si": [[6.163, 10.224, 10.839], [2.278, 9.578, 1.941], [9.116, 10.626, 0.292], [8.196, 2.803, 3.727]], "Ti": [[1.755, 2.902, 5.719], [8.437, 5.178, 8.4], [4.416, 3.561, 1.418], [8.562, 8.484, 2.565], [8.321, 5.747, 4.883]]}}, "structure_relaxed_by_dft": {"cubic_cell_side_angstrom": 10.851, "positions_angstrom": {"Al": [[3.228, 0.011, 4.472], [1.101, 4.264, 0.607], [5.555, 0.602, 8.175], [9.412, 3.033, 6.483], [5.101, 3.964, 9.06], [1.412, 9.028, 5.281], [9.629, 6.49, 0.366], [6.455, 0.099, 3.12]], "B": [[0.455, 10.091, 7.015], [1.938, 8.554, 8.383], [1.38, 6.674, 9.911], [0.408, 8.91, 10.701], [6.095, 6.827, 3.376], [7.279, 7.493, 7.118], [10.623, 6.388, 2.987], [4.238, 5.491, 4.346], [2.508, 4.048, 3.19], [6.858, 7.471, 0.184], [7.13, 2.97, 8.51], [7.455, 9.937, 6.977], [3.579, 9.893, 7.014], [8.403, 9.432, 4.764], [0.069, 1.661, 10.668], [4.386, 0.453, 1.952], [6.848, 5.152, 1.007], [1.903, 6.806, 3.837], [0.896, 10.701, 9.27], [9.244, 4.285, 1.664], [3.936, 7.565, 2.623], [3.828, 4.659, 6.747]], "O": [[9.989, 9.487, 10.379], [8.998, 2.279, 5.002], [5.879, 2.372, 8.39], [8.459, 9.843, 6.03], [5.735, 10.646, 1.453], [9.425, 8.749, 4.134], [1.378, 7.367, 4.899], [1.017, 0.766, 10.225], [7.625, 7.114, 5.859], [9.494, 5.622, 9.626], [0.896, 9.361, 1.124], [8.648, 10.08, 1.773], [4.228, 3.744, 10.514], [6.086, 4.236, 1.611], [3.863, 4.419, 3.379], [2.501, 1.451, 4.999], [4.659, 0.126, 3.45], [3.336, 6.779, 3.625], [6.935, 4.145, 9.275], [3.012, 3.564, 6.874], [6.043, 8.518, 10.753], [7.45, 6.926, 3.238], [7.598, 10.652, 10.373], [7.095, 0.258, 7.47], [3.199, 9.162, 8.078], [9.96, 7.238, 2.099], [1.994, 7.221, 8.842], [0.327, 7.425, 10.587], [9.112, 3.217, 2.444], [1.354, 9.397, 9.57], [7.407, 6.596, 8.152], [6.873, 8.763, 7.431], [7.286, 9.613, 3.912], [1.682, 5.479, 10.413], [5.292, 7.653, 2.605], [9.921, 5.802, 3.985], [1.152, 6.298, 2.828], [5.564, 5.917, 4.206], [3.725, 5.424, 5.608], [0.334, 10.356, 5.712], [2.33, 3.813, 1.825], [0.253, 2.85, 6.678], [0.992, 8.794, 7.24], [9.687, 1.186, 0.222], [10.431, 4.928, 1.311], [8.344, 2.875, 7.944], [2.024, 9.797, 3.551], [3.193, 10.784, 1.453], [0.358, 0.131, 8.052], [7.126, 1.653, 3.273], [8.988, 4.848, 6.532], [6.304, 6.204, 0.304], [8.189, 7.649, 0.506], [3.152, 8.209, 1.757], [8.243, 5.091, 1.1], [5.117, 10.846, 9.73], [4.373, 0.133, 7.014], [4.713, 4.952, 7.728], [1.619, 3.931, 4.172], [0.374, 2.939, 10.717], [7.547, 4.226, 4.242], [4.505, 1.858, 1.771], [3.097, 9.584, 5.719]], "Si": [[6.101, 10.146, 10.744], [2.249, 9.566, 1.929], [9.032, 10.558, 0.253], [8.161, 2.774, 3.735]], "Ti": [[1.758, 2.887, 5.731], [8.405, 5.137, 8.38], [4.373, 3.551, 1.418], [8.548, 8.427, 2.553], [8.342, 5.7, 4.891]]}}, "run_times": ["melt and quench on the learned potential PET-MAD-S 1.6 (with VASP's single points, to correct its pressure), 6 runs (99 to 102 atoms): 8,698 to 19,456 s each on 4 vCPUs (AMD EPYC).", "r²SCAN+rVV10 relaxation in VASP, 6 runs (99 to 102 atoms): 386 to 2,133 s each on 16 vCPUs (AMD EPYC).", "r²SCAN response to a field in VASP, 4 runs (99 to 102 atoms): 666 to 1,868 s each on 16 vCPUs (AMD EPYC, Intel Xeon).", "r²SCAN response to a field in VASP (again, by damped steps, as the Born charges had missed their sum rule), 2 runs (99 atoms): 2,324 to 2,657 s each on 16 vCPUs (AMD EPYC).", "r²SCAN+rVV10 force constants in VASP, 4 runs (99 to 102 atoms): 571 to 822 s each on 16 vCPUs (AMD EPYC, Intel Xeon).", "r²SCAN+rVV10 elastic constants in VASP, 6 runs (99 to 102 atoms): 805 to 1,312 s each on 16 vCPUs (AMD EPYC, Intel Xeon).", "HSE06 levels in VASP, 4 runs (99 to 102 atoms): 132 to 157 s each on 16 vCPUs (AMD EPYC, Intel Xeon).", "r²SCAN optical spectrum in VASP, 4 runs (99 to 102 atoms): 400 to 913 s each on 16 vCPUs (AMD EPYC, Intel Xeon)."]}